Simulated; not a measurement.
{"formula": "CuNb13O33", "space_group": "C2/m", "property": "Seebeck coefficient against doping and temperature", "of": {"carriers": "holes"}, "method": {"name": "Boltzmann equation at a constant relaxation time, on r²SCAN's bands with spin–orbit coupling", "program": "The DFT code and BoltzTraP2 26.3.1", "known_error": "In our only tests with gaps over 1 eV in r²SCAN, on three oxides and TiCoSb, whose gaps reach 2.2 eV, it fell short of all 14 measured coefficients, typically by a third. Our checks add no k-points between the lines that a note describes, so a value can occasionally be off by several times what they show, above all where many bands cross near an edge, as in a supercell."}, "notes": ["Each mass is that of one parabolic band with as many holes and the same conductivity or Seebeck coefficient. Those are of the holes alone, and count the undoped crystal's own among them.", "While one sign of carrier conducts, the coefficient depends on how the relaxation time changes with energy, and not on its length. The second set of values has scattering in proportion to the density of states, which in doped crystals missed measurements by more, nearly always falling short, and sometimes had the wrong sign.", "The highest power factor is sought among the dopings of 10¹⁷ to 10²¹ per cm³ that give the coefficient the carriers' own sign, and leave the Fermi level within 0.5 eV of the gap.", "Doping only moves the Fermi level in the static crystal's bands, which is crude at 10²¹ per cm³. Phonon drag and polarons are left out, and whether the crystal can be so doped or so heated isn't calculated.", "The remaining notes are on the crystal's structure and ground state.", "r²SCAN binds monovalent Cu in oxides too weakly against divalent Cu and the metal, by about 0.1 eV for each Cu atom in our test against measurement. So it makes Cu₂O unstable against CuO and Cu, though the real one is stable.", "r²SCAN puts Cu's and Ag's filled d levels too high, so such a compound's gap is typically 0.8 to 1.5 eV too narrow, and can close."], "caution": "Some of these results are doubtful; see the notes after them.", "structure": {"cell": {"a": 22.619, "b": 3.811, "c": 15.502, "beta": 91.55}, "sites": [["Cu", "2a", 0, 0, 0], ["Nb", "2c", 0, 0, 0.5], ["Nb", "4i", 0.0694, 0, 0.7285], ["Nb", "4i", 0.088, 0, 0.1805], ["Nb", "4i", 0.1389, 0, 0.9665], ["Nb", "4i", 0.156, 0, 0.4082], ["Nb", "4i", 0.2242, 0, 0.6384], ["Nb", "4i", 0.2927, 0, 0.8726], ["O", "2d", 0, 0.5, 0.5], ["O", "4i", 0.0125, 0, 0.2116], ["O", "4i", 0.0345, 0, 0.6198], ["O", "4i", 0.0731, 0, 0.0486], ["O", "4i", 0.0825, 0, 0.4531], ["O", "4i", 0.102, 0, 0.8649], ["O", "4i", 0.129, 0, 0.2896], ["O", "4i", 0.1526, 0, 0.6931], ["O", "4i", 0.1821, 0, 0.113], ["O", "4i", 0.1959, 0, 0.5267], ["O", "4i", 0.2235, 0, 0.9307], ["O", "4i", 0.2512, 0, 0.3624], ["O", "4i", 0.2664, 0, 0.7637], ["O", "4i", 0.3201, 0, 0.5989], ["O", "4i", 0.3456, 0, 0.0028], ["O", "4i", 0.3884, 0, 0.8336], ["O", "4i", 0.4294, 0, 0.2536]], "relaxed_in": "r²SCAN", "starting_structure": "a measured one from the Crystallography Open Database"}, "values": {"net_doping_per_cm3": [1e+18, 1e+19, 1e+20, 1e+21], "seebeck_coefficient_microvolt_per_K": {"300 K": [630, 431, 229, 20], "600 K": [658, 463, 262, 60], "900 K": [-168, 451, 286, 84]}, "seebeck_coefficient_with_scattering_by_density_of_states_microvolt_per_K": {"300 K": [660, 462, 258, 2], "600 K": [662, 471, 269, 33], "900 K": [-385, 405, 278, 58]}, "seebeck_coefficient_by_axis_microvolt_per_K": {"best conducting": {"300 K": [631, 432, 230, 20], "600 K": [660, 463, 263, 60], "900 K": [-92, 458, 287, 84]}, "second": {"300 K": [548, 348, 142, -81], "600 K": [500, 381, 178, -54], "900 K": [-652, -182, 196, -10]}, "third": {"300 K": [648, 449, 251, 73], "600 K": [458, 587, 397, 266], "900 K": [-938, -772, 413, 276]}}, "conductivity_over_relaxation_time_1e18_per_ohm_m_s": {"300 K": [0.0047, 0.047, 0.46, 3.2], "600 K": [0.004, 0.04, 0.39, 2.8], "900 K": [0.011, 0.033, 0.31, 2.3]}, "conductivity_over_relaxation_time_by_axis_1e18_per_ohm_m_s": {"best conducting": {"300 K": [0.014, 0.14, 1.4, 9.7], "600 K": [0.012, 0.12, 1.2, 8.3], "900 K": [0.027, 0.097, 0.92, 6.8]}, "second": {"300 K": [0.00024, 0.0023, 0.019, 0.015], "600 K": [0.00011, 0.001, 0.009, 0.019], "900 K": [0.0039, 0.0011, 0.0052, 0.017]}, "third": {"300 K": [2.7e-07, 2.7e-06, 2.7e-05, 0.00035], "600 K": [4.2e-07, 3.6e-06, 3.7e-05, 0.00058], "900 K": [0.00021, 3.3e-05, 6.9e-05, 0.00099]}}, "undoped_seebeck_coefficient_microvolt_per_K": {"600 K": -670, "900 K": -466}, "undoped_seebeck_coefficient_with_scattering_by_density_of_states_microvolt_per_K": {"600 K": -806, "900 K": -538}, "undoped_seebeck_coefficient_by_axis_microvolt_per_K": {"best conducting": {"600 K": -609, "900 K": -430}, "second": {"600 K": -886, "900 K": -610}, "third": {"600 K": -1236, "900 K": -882}}, "undoped_conductivity_over_relaxation_time_1e18_per_ohm_m_s": {"600 K": 0.00047, "900 K": 0.015}, "undoped_conductivity_over_relaxation_time_by_axis_1e18_per_ohm_m_s": {"best conducting": {"600 K": 0.0011, "900 K": 0.036}, "second": {"600 K": 0.0003, "900 K": 0.0079}, "third": {"600 K": 3.7e-06, "900 K": 0.00042}}, "undoped_carriers_of_each_sign_per_cm3": {"600 K": 1.6e+16, "900 K": 6.5e+17}, "fermi_level_below_the_valence_band_top_eV": {"300 K": [-0.15, -0.09, -0.02, 0.12], "600 K": [-0.32, -0.2, -0.08, 0.11], "900 K": [-0.49, -0.34, -0.15, 0.08]}, "conductivity_mass_in_electron_masses": {"300 K": [6.0, 6.0, 6.1, 8.7], "600 K": [7.1, 7.1, 7.3, 10], "900 K": [8.9, 8.9, 9.1, 12]}, "seebeck_mass_in_electron_masses": {"300 K": [2.9, 2.9, 2.6, 0.66], "600 K": [1.8, 1.8, 1.7, 1.0], "900 K": [1.5, 1.5, 1.4, 0.98]}, "highest_power_factor_over_relaxation_time_1e10_W_per_m_K2_s": {"300 K": 2.5, "600 K": 3.0, "900 K": 3.2}, "doping_at_that_power_factor_per_cm3": {"300 K": 2e+20, "600 K": 2e+20, "900 K": 3e+20}, "seebeck_coefficient_at_that_power_factor_microvolt_per_K": {"300 K": 190, "600 K": 190, "900 K": 196}, "gap_of_these_bands_eV": 1.0}, "ground_state": {"method": "r²SCAN", "program": "dft", "energy_above_hull_meV_per_atom": 3, "magnetic_order": "none"}, "notes_on_the_results": {"notes": ["The undoped crystal's own electrons and holes change the coefficient by 10 μV/K or more up to 10¹⁹ per cm³ at 900 K, and the second set's often at heavier doping and lower temperature too. Those values, of which some even have their sign reversed, hang on the gap, and on giving electrons and holes the same relaxation time. r²SCAN usually makes a gap too narrow. HSE06 gives these bands a gap of 1.95 eV.", "The holes are so heavy that they may hop rather than move in bands, which the calculation assumes.", "The bands have a gap of 1.00 eV, against a gap of 1.04 eV without spin–orbit coupling.", "The sums count the calculated bands' states within 1.2 eV of the band edges, with BoltzTraP2's limit on the Fermi function's argument (fd._FD_XMAX) set to 60. For the second set, our script finds the mean squared velocity at each energy in bins of 0.005 meV, on up to eight randomly shifted k-meshes.", "BoltzTraP2 interpolated the bands from 286 k-points that symmetry leaves distinct, and misses further points near the edges by about 1 meV. The crystal's lattice planes lie up to 15.5 Å apart, so each k-point near a band edge was put on a line of 16 across the zone, at right angles to those planes. As a check, the sums were repeated with lines of half as many, and with a Fourier series that is smoother from one line to the next, each time with other random shifts. That changes the given tables of Seebeck coefficients and conductivities by 4% or less, with a coefficient's size taken as at least 86 μV/K and at most 500.", "The undoped values hang on the gap, and the coefficient above all on the assumption that electrons and holes have the same relaxation time. At 600 K they hold only for a perfect crystal, since a real one's defects can outnumber so few carriers. At 300 K so few carriers cross the gap that they aren't given.", "The values without an axis are for grains of all orientations side by side. In so low a symmetry the axes are the conductivity's principal ones, which are found anew at each doping and temperature. It can conduct under 5% as well along the second and along the third as it does at best, so the coefficient there is of little use, and a few carriers of the other sign can set it."]}, "run_times": {"this_property": ["r²SCAN+SOC single point with band energies, 2 runs (47 atoms, 20 k-points): 1.8 min (bands at 28 k-points) and 2.1 min (bands at 58 k-points) on 16 vCPUs (AMD EPYC).", "r²SCAN+SOC single point with band energies, 3 runs (47 atoms, 20 k-points, bands at 82 k-points): 2.6 to 6.0 min each on 16 vCPUs (Intel Xeon), summing to 15 min.", "BoltzTraP2, band interpolation and Boltzmann transport, 3 runs (47 atoms, 15 bands): from 6 s (150 irreducible k-points) to 12 s (286 irreducible k-points) on 4 vCPUs (Intel Xeon), summing to 29 s.", "Together these used 5.0 vCPU-hours."]}}